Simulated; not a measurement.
{"formula": "BaP", "space_group": "Pbca", "property": "refractive index and optical absorption", "method": {"name": "r²SCAN+rVV10 by independent particles, moved to HSE06's gap, without excitons, local fields, phonons or spin–orbit coupling", "program": "dft", "known_error": "In our tests on 54 crystals with direct gaps over 1.2 eV, it missed the refractive index measured below the gap by 3% on average, while Abbe numbers were about a quarter too high, and absorption near the edge was often only half the measured."}, "notes": ["Local fields, which are strong in a molecule or a molecular ion, would lower the index most along its bonds, and can halve the birefringence.", "The onsets share the error of HSE06's gap. In our tests on 150 semiconductors to which it gave 1 to 4 eV, HSE06 missed the measured gap by 0.3 eV on average, and was up to about 1 eV too narrow in ionic ones."], "caution": "The crystal's structure or ground state is in some doubt; see the notes after the results.", "values": {"refractive_index_at_long_wavelengths": 2.9, "electronic_permittivity": 8.39, "refractive_index_at_589_nm": 3.66, "refractive_index_at_589_nm_by_polarisation": {"along a": 3.64, "along b": 3.55, "along c": 3.8}, "birefringence_at_long_wavelengths": 0.291, "birefringence_at_589_nm": 0.25, "abbe_number": null, "onset_of_direct_absorption_at_1_per_μm_eV": 1.4, "onset_above_band_gap_eV": 0.2, "onset_of_direct_absorption_at_10_per_μm_eV": 1.95, "direct_absorption_at_589_nm_per_μm": 16, "efficiency_of_an_ideal_solar_cell_0.5_μm_thick_by_direct_absorption_percent": 27.5}, "structure": {"cell": {"a": 6.008, "b": 8.363, "c": 10.307}, "sites": [["Ba", "8c", 0.1108, 0.1797, 0.1269], ["P", "8c", 0.1113, 0.0319, 0.4177]], "relaxed_in": "r²SCAN+rVV10", "starting_structure": "a calculated one from the Alexandria database"}, "ground_state": {"method": "r²SCAN+rVV10", "program": "dft", "energy_above_hull_meV_per_atom": 20, "magnetic_order": "none"}, "notes_on_the_results": {"notes": ["Every transition is moved up by 0.37 eV, which makes the least direct gap 1.32 eV, as in HSE06. The band gap in HSE06 is 1.20 eV, and without phonons nothing is absorbed between the two.", "The transition across r²SCAN+rVV10's least direct gap, at Γ, is weak: its Kane energy 2|p|²/m is 0.22 eV, as a mean over polarisations (0.00 along a, 0.65 along b and 0.00 along c). The first transition at that point whose mean Kane energy is 1 eV or more lies 1.03 eV higher.", "Some polarisation reaches 1 per μm at 1.35 eV, and at 1.46 eV all of them do, a spread of 0.10 eV. By axis, it is first reached at 1.39 eV along a, 1.35 eV along b and 1.46 eV along c.", "Up to 8 eV, the mean ε₂, smoothed by 0.1 eV, has peaks of 8.0 at 2.7 eV and 9.3 at 5.2 eV.", "Light of 589 nm lies above the direct gap, so the index there is the real part of a complex one, which we haven't tested and which can change fast with the wavelength. The mean index doesn't rise from 656 nm to 486, where it is 3.52 and 3.12, so it has no Abbe number.", "Sunlight (AM1.5G) offers 40.2 mA/cm² above the band gap of 1.20 eV, of which a film 500 nm thick on a mirror, with no reflection at its front, absorbs 33.3 by direct transitions. With only the radiative loss of a perfect absorber with that gap, a film's efficiency would be 27.5%.", "The remaining notes are on the crystal's structure and ground state.", "Another structure of this formula, one built by analogy with a form of SrP, in space group P-62m, lies 17 meV per atom below the crystal.", "At its size, the gap in r²SCAN+rVV10 is typically 20 to 40% too narrow, by our tests, and can be under half the real one."]}, "run_times": {"this_property": ["HSE06 single point with band energies (16 atoms, 32 k-points, bands at 3 k-points): 21 s on 32 vCPUs (AMD EPYC).", "r²SCAN+rVV10 single point with independent-particle optics (16 atoms, 72 k-points, 36-point k-mesh for the optics, 190 bands, k·p interpolation between the k-points): 87 s on 4 vCPUs (AMD EPYC).", "r²SCAN+rVV10 single point with independent-particle optics (16 atoms, 72 k-points, 1 k-point for the optics, 67 empty bands): 21 s on 16 vCPUs (AMD EPYC).", "Together these used 23 vCPU-minutes."]}}